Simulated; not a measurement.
{"material": "amorphous SiO₂/largely crystalline HfO₂ with an oxide layer of 50% U and 50% Zr", "family": "dipole layers between amorphous silica and largely crystalline hafnia", "design": {"dopant": "U", "codopant": "Zr", "share": 50}, "added_cations_1e14_per_cm2": {"U": 3.63, "Zr": 3.63}, "method": "Learned potentials made this structure. NEP89 quenched the two films, and PET-MAD relaxed them, and then, with every mass set to 25 u, melted the middle of the stack at 5000 K, held it at 3200 K for 4.5 ps, cooled it to 1400 K in 9 ps and then to 100 K, and relaxed it. r²SCAN in our DFT code at 500 eV (PAW, Γ point, dipole correction) then relaxed it for up to 12 steps, towards 0.12 eV/Å. Atoms tagged 0 stayed where the potentials put them, and those tagged 2 moved as one body. The undoped stacks' and crystalline oxides' values were calculated beforehand in our DFT code, with the same PAW files. A threshold shift is the vacuum step of a blank, which is the same stack with a layer of HfO₂, less this stack's.", "check_against_measurements": {"summary": "This method missed its check against measured shifts twice. At first, against the stack with no layer, only three of La, Al, Y, Mg and Sc had the right sign, where four were asked. The blank was brought in after that, and Ti, Ta, Sr and three lanthanides were tried, the last with Y standing in for them in the melt. Differences between layers were then 0.32 V off (root mean square), where 0.25 was allowed and predicting no change gives 0.44. Against the blank, ten of the 11 shifts were too negative, and two of the three measured as positive weren't reproduced. The most negative shift was about twice the largest reported for it, and for the four new elements with negative measured shifts, differences were no better than predicting none. So the check supports a large change's direction, and not its size. Most measured doses are unknown, and two values are inferred from abstracts. The other elements, and the gap, thickness and energy, are unchecked.", "properties": {"threshold shift": {"bar": "missed, with differences between layers 0.32 V off, where 0.25 was allowed and predicting no change gives 0.44, and two of three measured positive shifts not reproduced", "least_change_taken_as_resolved": "0.75 V"}}}, "limits": "There is no silicon channel, gate metal or fixed charge, and the layer was put at the interface by hand. The potentials have no explicit long-range electrostatics. PET-MAD's energies favour large dipoles more than r²SCAN's do, so it probably exaggerates differences between layers. The slab's free faces can set its gap. The melt's height is fixed by an assumed volume for each oxide, which the added thickness mostly repeats.", "zero_of_the_shifts": "The blank only adds HfO₂ to HfO₂, which should shift nothing, yet its vacuum step lies 0.26 ± 0.05 V from that of the stack with no layer, for an unknown cause. So the zero of these shifts is unsure by about that much, and those from the blank were mostly more negative than the measured ones. This layer's mean shift is negative from the blank and positive from the stack with no layer, so the calculation doesn't show which way it moves a threshold.", "cells": 123, "threshold_shift_V": {"mean": -0.184, "standard_error": 0.067}, "added_thickness_angstrom": {"mean": 3.371, "standard_error": 0.023}, "slab_gap_r2SCAN_plus_HSE06_opening_eV": {"mean": 2.846, "standard_error": 0.04}, "energy_per_cation_from_crystalline_oxide_eV": {"mean": 0.351, "standard_error": 0.034}, "single_cells_shifts_V": [0.4, -0.44, -0.96, -1.0, -0.25, 0.29, -1.28, 1.07, 0.9, -0.4, -0.93, -0.61, -0.08, 0.52, -0.7, -0.3, 0.49, 0.12, -0.29, -1.26, 0.75, 0.56, 1.09, 0.31, 0.7, -1.48, -0.89, -1.41, -0.3, 0.22, -1.12, -0.75, -0.92, 0.12, -0.43, -0.17, 0.05, -0.14, -0.32, 0.11, 1.0, -1.02, -0.1, -1.1, 0.53, -0.43, 0.76, -0.56, -1.46, -0.18, -0.07, 0.41, 0.83, -0.06, 0.31, -1.13, -1.28, -0.35, -0.82, 0.61, -0.33, -0.65, 0.32, 0.05, -0.65, -0.73, 0.89, -0.54, 0.17, 0.91, 0.98, -0.25, -0.97, -0.07, 0.44, -1.23, -0.26, 0.83, 0.14, -0.65, -0.79, -0.62, 0.57, 0.0, -0.39, -1.69, -0.17, -0.17, -0.23, 0.38, 0.6, -0.84, -1.08, 0.13, 0.23, -2.55, 0.17, -1.33, 1.16, 0.53, 0.48, -0.23, 0.38, 0.67, -1.24, 0.28, -1.35, 0.48, -1.22, 0.75, 0.51, -0.4, -1.06, -0.09, 0.94, -0.31, -0.03, 1.57, -0.16, -0.5, -0.98, 0.16, -0.77], "report": "Means over 123 cells, each ± its standard error. Learned potentials melted, quenched and relaxed them, and r²SCAN relaxed their middles further.\nLeft out: 4 because the gap was under 0.2 eV; 1 because an atom of the melt reached an outer face.\nThreshold shift from the blank: −0.18 ± 0.07 V. Single cells scatter by 0.74 V, with quartiles of −0.74, −0.17 and +0.39 V.\nThat is a dipole of −0.07 ± 0.02 D for each added cation, counted positive where the hafnia's side is positive.\nFrom the stack with no layer, the shift would be +0.08 ± 0.07 V. The check against measurements didn't settle which zero is better. The two zeros give opposite signs here.\nFormal ionic charges on the same atoms, with no electronic screening, would give −0.89 ± 0.46 V from the blank.\nIn 4 of the cells, HSE06 at fixed atoms moves the shift by −0.04 ± 0.03 V. That isn't included.\nNo measured shift was compared for U.\nNo measured shift was compared for Zr.\nU: effective coordination number 4.5, with U–O bonds of 2.01 Å. Of its oxygens, 21% also bind Si and 49% Hf. Its depths have a standard deviation of 2.0 Å.\nZr: effective coordination number 5.2, with Zr–O bonds of 2.07 Å. Of its oxygens, 29% also bind Si and 54% Hf. Its depths have a standard deviation of 2.0 Å.\nAgainst the stack with no layer, Si–O–Si bridges change by −1.7 ± 0.2 a cell, and oxygens on just one Si by +3.5 ± 0.4. Against the blank, whose HfO₂ itself opens about two bridges, they change by +0.3 ± 0.2 and −0.6 ± 0.4.\nThickness added to the stack with no layer: +3.37 ± 0.02 Å. The melt was held 3.34 Å taller, by an assumed 46.0 Å³ for each added cation with its oxygen, so this thickness mostly repeats an input.\nGap of the whole slab: 2.85 ± 0.04 eV, against 5.09 in the blank. It is r²SCAN's mean of 1.42 eV, plus the 1.43 eV that HSE06 adds in 4 of the cells.\nIn r²SCAN the highest filled state lies 92% on O, with 37% in the two unmelted outer layers. In r²SCAN the lowest empty state lies 89% on U, 10% on O, with 0% in the two unmelted outer layers. A state's shares are as our DFT code divides it among the atoms, and another division would give other shares.\nEnergy to take in a cation from UO₃ (space group 19, relaxed in r²SCAN in VASP) and ZrO₂ (space group 14, relaxed in r²SCAN in VASP): +0.35 ± 0.03 eV. It includes what the fast quench leaves in the glass.\nr²SCAN's root mean square force on the melted atoms was 0.35 eV/Å before it relaxed them. The largest force left in a cell has a median of 0.10 eV/Å, and is at most 2.91.", "run_times": ["melt and quench of 2 cells with the learned potential PET-MAD, 64 runs (172 atoms): 4,223 to 6,069 s each on 4 vCPUs (AMD EPYC).", "r²SCAN relaxation in our DFT code, 127 runs (172 atoms): 439 to 5,403 s each on 16 vCPUs (AMD EPYC, Intel Xeon).", "HSE06 single point in our DFT code, 4 runs (172 atoms): 706 to 1,193 s each on 16 vCPUs (AMD EPYC, Intel Xeon)."]}